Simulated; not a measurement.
{"formula": "Ba2Sr2Ca3", "space_group": "P-1", "property": "magnetic moments under pressure", "method": {"name": "r²SCAN, from cells of slightly less and more volume with the shape and atoms relaxed, at 0 K", "program": "dft", "known_error": "In our tests of r²SCAN on three strongly magnetic metals, the net moment's fall with pressure was within 12% of the measured one in two of them, but three times too small in YFe₂, and in 29 crystals whose d ln m/d ln V was 1 or more, another meta-GGA found no magnetic order in half, and typically differed by a factor of two in the rest."}, "caution": "Some of these results are doubtful; see the notes after them.", "structure": {"cell": {"a": 4.097, "b": 10.113, "c": 10.346, "alpha": 118.64, "beta": 93.48, "gamma": 98.58}, "sites": [["Ba", "2i", 0.2837, 0.7197, 0.1406], ["Sr", "2i", 0.1191, 0.8405, 0.5691], ["Ca", "1a", 0, 0, 0], ["Ca", "2i", 0.4737, 0.5787, 0.7173]], "relaxed_in": "r²SCAN", "starting_structure": "a calculated one from the Alexandria database"}, "values": {"log_moment_slope_with_log_volume": null, "hydrostatic_bulk_modulus_GPa": null}, "ground_state": {"method": "r²SCAN", "program": "dft", "energy_above_hull_meV_per_atom": 30, "magnetic_order": "antiferromagnetic"}, "notes_on_the_results": {"notes": ["Those differ slightly, which adds to the error of any difference between the runs, and can by itself fail a check.", "The moments end in another state, even with no strain, so the numbers that follow may be far off, and don't count as results. With 2% less and more volume (steps of 0.02 in ln V), and the shape and atoms relaxed, in the same magnetic order, the pressure changes by +0.25 and −0.23 GPa, which is a bulk modulus of 12.1 GPa. Each 1% of volume changes a by 0.36%, b by 0.30% and c by 0.34%, and the angles too. The integral of the spin density's size, which is 0.50 μB per atom, changes by −0.15% when squeezed and by −0.09% when stretched, but some spins turn over, so no slope is given.", "The remaining notes are on the crystal's structure and ground state.", "Only some starts reach its moments, and DFT often gives such a metal moments that the real one lacks, so this one's may not be real."]}, "run_times": {"this_property": ["r²SCAN relaxation in a fixed cell, 9 runs (14 atoms, 144 k-points, spin-polarised): from 2.8 min (3 steps) to 13 min (4 steps) on 16 vCPUs, summing to 67 min.", "r²SCAN relaxation in a fixed cell, with its SCF unconverged, 2 runs (14 atoms, 144 k-points, spin-polarised): 9.0 to 9.2 min each on 16 vCPUs (Intel Xeon).", "r²SCAN relaxation in a fixed cell, 2 runs (14 atoms, 144 k-points, spin-polarised, 4 steps): 28 to 49 min each on 32 vCPUs (Intel Xeon).", "Together these used 64 vCPU-hours."]}}